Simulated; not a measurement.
{"formula": "AlCl3", "space_group": "C2/m", "property": "band gap", "method": {"name": "HSE06, without phonons or spin–orbit coupling, but for the values that name the coupling", "program": "dft"}, "notes": ["Coordinates of k are in the reciprocal axes of the conventional cell."], "values": {"band_gap_eV": 6.58, "gap_type": "indirect", "valence_top_at": "zone-boundary point k = (0, 1, 0)", "conduction_bottom_at": "zone-boundary point k = (0.5, 0.5, −0.5)", "least_direct_gap_eV": 6.67, "least_direct_gap_at": "zone-boundary point k = (0, 1, 0)", "band_gap_with_spin_orbit_eV": 6.57}, "structure": {"cell": {"a": 5.924, "b": 10.254, "c": 6.12, "beta": 108.36}, "sites": [["Al", "4g", 0, 0.1665, 0], ["Cl", "4i", 0.2165, 0, 0.2294], ["Cl", "8j", 0.2478, 0.1783, 0.7727]], "relaxed_in": "r²SCAN+rVV10", "starting_structure": "a measured one from the Crystallography Open Database"}, "ground_state": {"method": "r²SCAN+rVV10", "program": "dft", "energy_above_hull_meV_per_atom": 0, "band_gap_eV": 5.77, "magnetic_order": "none"}, "notes_on_the_results": {"notes": ["The gap with spin–orbit coupling is HSE06's, less the 0.01 eV that the coupling takes from the gap in r²SCAN on this structure."], "on_the_method": {"known_error": "In our tests on 19 halides to which it gave over 6 eV, HSE06 was 2 eV narrower than the measured gap on average."}}, "run_times": {"this_property": ["HSE06 single point with band energies (8 atoms, 30 k-points, bands at 6 k-points): 10 s on 16 vCPUs (AMD EPYC).", "r²SCAN single point, 2 runs (8 atoms): 4 s (60 k-points) and 7 s (240 k-points) on 4 vCPUs (Intel Xeon 6975P-C).", "r²SCAN single point with band energies, 2 runs (8 atoms, 60 k-points): 5 s (bands at 12 k-points) and 6 s (bands at 95 k-points) on 4 vCPUs.", "r²SCAN+SOC single point with band energies (8 atoms, 60 k-points, with a search for the band edges over many further k-points): 9 s on 16 vCPUs (AMD EPYC).", "Together these used 6.5 vCPU-minutes.", "Of these, the runs added for a study of the band edges with spin–orbit coupling (methods run: r²SCAN, r²SCAN+SOC) used 3.9 vCPU-minutes.", "A calculation may also rest on runs that weren't added for it."]}}